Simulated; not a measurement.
{"material": "amorphous SiO₂/largely crystalline HfO₂ with an oxide layer of 50% Nd and 50% Sc", "family": "dipole layers between amorphous silica and largely crystalline hafnia", "design": {"dopant": "Sc", "codopant": "Nd", "share": 50}, "added_cations_1e14_per_cm2": {"Nd": 3.63, "Sc": 3.63}, "method": "Learned potentials made this structure. NEP89 quenched the two films, and PET-MAD relaxed them, and then, with every mass set to 25 u, melted the middle of the stack at 5000 K, held it at 3200 K for 4.5 ps, cooled it to 1400 K in 9 ps and then to 100 K, and relaxed it. r²SCAN in our DFT code at 500 eV (PAW, Γ point, dipole correction) then relaxed it for up to 12 steps, towards 0.12 eV/Å. Atoms tagged 0 stayed where the potentials put them, and those tagged 2 moved as one body. The undoped stacks' and crystalline oxides' values were calculated beforehand in our DFT code, with the same PAW files. A threshold shift is the vacuum step of a blank, which is the same stack with a layer of HfO₂, less this stack's. The learned potential is poor for open 4f shells, so it melted La in place of Nd, and only the DFT relaxation tells the two apart. There Nd is trivalent, with its 4f electrons held in the core, so their levels are left out of the gap.", "check_against_measurements": "This method missed its check: for six elements, differences between mean shifts were 0.32 V off, where 0.25 was allowed and predicting no change gives 0.44. That supports a large change's direction, and not its size. The other quantities are unchecked. No measured shift was compared for Nd. Measured with Sc alone, in other stacks: −0.05 V for a whole film of its oxide, with fixed charge taken out (Adachi et al., ECS Transactions 11(4), 157, 2007).", "limits": "There is no silicon channel, gate metal or fixed charge, and the layer was put at the interface by hand. The potentials have no explicit long-range electrostatics. PET-MAD's energies favour large dipoles more than r²SCAN's do, so it probably exaggerates differences between layers. The slab's free faces can set its gap. The melt's height is fixed by an assumed volume for each oxide, which the added thickness mostly repeats.", "note": "This is one small glass. Its step scatters from glass to glass by 0.6 to 1.2 V, depending on the layer, so only the mean of many is a prediction. A state's shares are as our DFT code divides it among the atoms, and another division would give other shares.", "caution": "Some of these results are doubtful; see the notes after them.", "zero_of_the_shifts": "The blank only adds HfO₂ to HfO₂, which should shift nothing, yet its vacuum step lies 0.26 ± 0.05 V from that of the stack with no layer, for an unknown cause. So the zero of these shifts is unsure by about that much, and those from the blank were mostly more negative than the measured ones.", "threshold_shift_of_all_cells_V": {"mean": -0.433, "standard_error": 0.063, "cells": 128, "mean_from_the_stack_with_no_layer": -0.168}, "r2SCAN": {"vacuum_step_hafnia_less_silica_eV": -1.605, "slab_gap_eV": 3.851, "highest_filled_state_shares": {"Si": 0.02, "O": 0.95, "Hf": 0.02, "Sc": 0.0, "Nd": 0.02}, "lowest_empty_state_shares": {"Si": 0.01, "O": 0.17, "Hf": 0.0, "Sc": 0.81, "Nd": 0.0}, "threshold_shift_V": -0.797, "largest_force_left_eV_per_angstrom": 0.113, "dopants": {"Nd": {"effective_coordination_number": 5.77, "oxygen_bond_angstrom": 2.407, "share_of_its_oxygens_on_Si": 0.58, "share_of_its_oxygens_on_Hf": 0.5}, "Sc": {"effective_coordination_number": 4.55, "oxygen_bond_angstrom": 2.074, "share_of_its_oxygens_on_Si": 0.62, "share_of_its_oxygens_on_Hf": 0.38}}, "Si_O_Si_bridges": 40, "oxygens_on_one_Si": 16, "O_O_bonds": 0}, "structure_from_the_learned_potentials": {"cell_angstrom": [10.5, 10.5, 29.0], "elements": "Si O O O O O Si Si Si O O Si O O O O Si O Si O O Si Si O O O Si O O Si O O Si Si O Si O Si O O Si Si Si O O O O O Si O O O O O O O O O Si O O O Si O Si O Si O O O Si O Hf Hf Hf O O O O O O O O O O O O Hf Hf Hf O O Hf Hf Hf O Hf Hf O Hf Hf O O O O O Hf O O O Hf Hf O Hf O O O Hf O Hf O O O O O O O O Hf O O O O O O Hf Hf Hf O Hf O O O O Sc O O O Nd O Sc O Sc O Sc Nd Nd O O Nd O O O O", "tags": "11100010111010010101100000010100011110001100100101010010101101101001010122221122211221111112112221212121112211112111221221111222221221212221112211111111111111111111", "positions_angstrom": [[2.651, 9.492, 13.588], [9.134, 5.128, 9.734], [5.847, 2.06, 12.055], [1.648, 9.165, 5.56], [3.771, 7.743, 5.182], [7.476, 1.032, 5.823], [2.688, 2.17, 13.725], [8.667, 5.42, 8.236], [5.946, 6.022, 15.365], [8.148, 0.789, 12.323], [5.132, 7.166, 11.979], [5.131, 8.196, 5.969], [1.074, 9.81, 13.721], [7.151, 5.95, 8.116], [3.136, 3.356, 7.126], [4.424, 5.66, 14.87], [9.757, 3.975, 6.214], [2.629, 6.166, 12.024], [4.71, 3.02, 7.098], [5.417, 4.635, 12.297], [1.814, 4.115, 9.494], [0.182, 9.459, 6.176], [2.316, 7.725, 5.879], [6.136, 0.165, 7.846], [9.752, 8.157, 5.839], [8.655, 4.036, 7.403], [6.038, 0.501, 6.286], [2.012, 2.68, 12.317], [9.465, 2.635, 5.409], [3.58, 7.378, 11.49], [4.958, 1.707, 6.16], [1.26, 6.576, 5.459], [10.224, 6.617, 6.024], [7.33, 1.822, 11.411], [7.447, 10.055, 17.789], [6.2, 6.04, 12.465], [0.525, 7.383, 14.182], [5.891, 5.716, 7.128], [1.317, 1.88, 8.427], [0.708, 3.971, 6.931], [5.627, 1.184, 9.06], [5.571, 3.24, 13.098], [0.189, 0.71, 8.586], [9.818, 6.382, 7.595], [8.097, 3.265, 11.356], [0.458, 9.828, 7.752], [9.933, 0.17, 5.46], [7.58, 5.908, 11.622], [9.016, 1.282, 6.177], [1.141, 4.812, 14.337], [6.062, 6.858, 5.954], [0.304, 0.367, 10.133], [9.345, 1.273, 7.797], [4.539, 5.926, 8.019], [4.347, 0.562, 9.797], [2.402, 7.455, 7.489], [3.155, 0.578, 13.424], [9.585, 5.311, 5.286], [8.672, 4.767, 11.219], [4.134, 2.934, 13.798], [4.741, 8.423, 7.54], [9.628, 2.814, 16.089], [10.406, 8.897, 14.438], [5.104, 2.772, 8.642], [7.964, 10.37, 13.676], [5.697, 9.625, 5.463], [1.774, 3.389, 7.996], [3.539, 7.57, 9.877], [5.662, 4.224, 6.528], [3.0, 8.85, 12.078], [3.788, 7.325, 8.296], [6.995, 1.306, 9.932], [4.414, 4.566, 23.378], [7.914, 9.818, 23.396], [6.164, 1.901, 22.281], [7.914, 0.786, 22.004], [2.64, 7.416, 20.174], [5.821, 1.442, 16.307], [6.166, 8.524, 23.765], [4.415, 3.313, 21.793], [7.918, 8.568, 21.811], [9.714, 7.344, 20.068], [9.058, 9.141, 13.56], [6.162, 5.713, 23.81], [6.161, 0.467, 23.817], [4.371, 10.184, 18.004], [6.147, 2.167, 20.135], [2.709, 6.185, 18.474], [4.427, 8.788, 19.718], [6.262, 6.162, 18.356], [6.193, 7.395, 20.074], [4.414, 0.785, 21.996], [9.664, 6.397, 18.059], [1.009, 3.366, 19.665], [4.414, 9.82, 23.393], [0.914, 0.787, 21.997], [0.914, 4.567, 23.383], [7.831, 3.426, 19.66], [4.417, 8.565, 21.809], [6.101, 0.943, 18.408], [7.913, 4.566, 23.381], [1.011, 7.394, 18.138], [2.664, 0.47, 23.814], [9.817, 5.593, 16.126], [6.124, 9.965, 19.927], [4.424, 4.928, 18.101], [2.666, 7.156, 22.29], [9.661, 3.274, 23.756], [9.68, 2.543, 20.056], [0.454, 4.76, 18.334], [4.422, 3.638, 19.745], [0.89, 8.804, 19.639], [9.667, 8.526, 23.766], [7.873, 8.852, 19.582], [2.627, 4.684, 19.868], [10.155, 9.174, 15.968], [7.915, 6.041, 21.998], [9.664, 1.904, 22.285], [4.322, 2.258, 18.266], [9.666, 7.157, 22.291], [2.666, 5.714, 23.811], [2.718, 9.933, 20.043], [7.651, 2.296, 17.994], [9.611, 9.875, 19.519], [2.617, 2.116, 20.179], [2.666, 3.274, 23.748], [0.91, 3.314, 21.799], [9.665, 0.469, 23.818], [2.664, 1.903, 22.279], [7.914, 3.314, 21.796], [1.431, 2.43, 17.857], [9.664, 5.714, 23.811], [0.916, 6.039, 21.997], [7.931, 7.48, 18.078], [0.915, 8.564, 21.809], [0.727, 3.893, 16.325], [0.914, 9.821, 23.392], [6.165, 7.156, 22.289], [6.163, 3.272, 23.75], [2.729, 0.808, 18.573], [6.141, 4.691, 19.852], [8.241, 5.067, 18.639], [4.416, 6.039, 21.992], [2.664, 8.526, 23.763], [9.956, 5.746, 14.145], [6.644, 3.333, 14.265], [4.345, 7.4, 18.255], [1.232, 10.16, 18.037], [5.512, 9.504, 15.766], [3.3, 8.529, 14.689], [2.49, 6.349, 14.768], [2.326, 5.441, 16.533], [7.592, 2.495, 15.817], [8.275, 0.771, 15.002], [1.53, 4.531, 11.435], [9.684, 0.48, 17.265], [2.426, 0.681, 10.808], [6.461, 4.859, 16.409], [6.035, 7.313, 16.303], [4.38, 3.47, 16.229], [2.1, 2.462, 15.192], [6.798, 6.27, 13.977], [6.49, 9.749, 13.805], [10.034, 4.926, 12.111]]}, "structure_after_r2SCAN": {"cell_angstrom": [10.5, 10.5, 29.0], "elements": "Si O O O O O Si Si Si O O Si O O O O Si O Si O O Si Si O O O Si O O Si O O Si Si O Si O Si O O Si Si Si O O O O O Si O O O O O O O O O Si O O O Si O Si O Si O O O Si O Hf Hf Hf O O O O O O O O O O O O Hf Hf Hf O O Hf Hf Hf O Hf Hf O Hf Hf O O O O O Hf O O O Hf Hf O Hf O O O Hf O Hf O O O O O O O O Hf O O O O O O Hf Hf Hf O Hf O O O O Sc O O O Nd O Sc O Sc O Sc Nd Nd O O Nd O O O O", "tags": "11100010111010010101100000010100011110001100100101010010101101101001010122221122211221111112112221212121112211112111221221111222221221212221112211111111111111111111", "positions_angstrom": [[2.574, 9.675, 13.565], [9.182, 5.148, 9.712], [5.676, 2.202, 11.816], [1.648, 9.165, 5.56], [3.771, 7.743, 5.182], [7.476, 1.032, 5.823], [2.707, 2.359, 13.649], [8.667, 5.42, 8.236], [5.9, 6.071, 15.172], [7.944, 0.867, 12.332], [5.066, 7.334, 11.914], [5.131, 8.196, 5.969], [1.023, 10.018, 13.878], [7.151, 5.95, 8.116], [3.136, 3.356, 7.126], [4.344, 5.847, 14.716], [9.757, 3.975, 6.214], [2.544, 6.336, 12.05], [4.71, 3.02, 7.098], [5.255, 4.782, 12.16], [1.801, 4.138, 9.486], [0.182, 9.459, 6.176], [2.316, 7.725, 5.879], [6.136, 0.165, 7.846], [9.752, 8.157, 5.839], [8.655, 4.036, 7.403], [6.038, 0.501, 6.286], [2.047, 2.87, 12.236], [9.465, 2.635, 5.409], [3.5, 7.534, 11.469], [4.958, 1.707, 6.16], [1.26, 6.576, 5.459], [10.224, 6.617, 6.024], [7.216, 1.876, 11.34], [7.23, 10.353, 17.559], [6.109, 6.148, 12.311], [0.478, 7.584, 14.07], [5.891, 5.716, 7.128], [1.317, 1.88, 8.427], [0.708, 3.971, 6.931], [5.58, 1.164, 9.048], [5.544, 3.371, 12.906], [0.189, 0.71, 8.586], [9.818, 6.382, 7.595], [8.037, 3.285, 11.198], [0.458, 9.828, 7.752], [9.933, 0.17, 5.46], [7.473, 5.942, 11.449], [9.016, 1.282, 6.177], [1.028, 5.024, 14.201], [6.062, 6.858, 5.954], [0.323, 0.394, 10.138], [9.345, 1.273, 7.797], [4.539, 5.926, 8.019], [4.27, 0.54, 9.72], [2.402, 7.455, 7.489], [3.065, 0.753, 13.304], [9.585, 5.311, 5.286], [8.591, 4.789, 11.153], [4.191, 3.05, 13.766], [4.741, 8.423, 7.54], [9.541, 3.064, 15.964], [10.31, 9.05, 14.448], [5.104, 2.772, 8.642], [7.854, 10.509, 13.725], [5.697, 9.625, 5.463], [1.774, 3.389, 7.996], [3.472, 7.616, 9.856], [5.662, 4.224, 6.528], [2.88, 9.004, 12.046], [3.788, 7.325, 8.296], [6.962, 1.247, 9.895], [4.314, 5.011, 23.175], [7.814, 10.264, 23.193], [6.064, 2.347, 22.078], [7.814, 1.232, 21.801], [2.596, 7.84, 19.954], [5.704, 1.852, 16.148], [6.066, 8.969, 23.563], [4.315, 3.758, 21.59], [7.818, 9.013, 21.608], [9.628, 7.782, 19.865], [8.996, 9.319, 13.532], [6.062, 6.158, 23.608], [6.061, 0.912, 23.614], [4.229, 10.613, 17.805], [6.06, 2.589, 19.927], [2.685, 6.643, 18.223], [4.291, 9.238, 19.516], [6.244, 6.538, 18.266], [6.05, 7.806, 19.876], [4.314, 1.231, 21.793], [9.577, 6.83, 17.774], [0.912, 3.818, 19.476], [4.314, 10.265, 23.19], [0.814, 1.232, 21.794], [0.814, 5.012, 23.181], [7.757, 3.799, 19.444], [4.317, 9.011, 21.607], [5.989, 1.367, 18.184], [7.813, 5.011, 23.179], [0.938, 7.767, 17.954], [2.564, 0.915, 23.611], [9.665, 5.892, 15.924], [5.995, 10.392, 19.742], [4.432, 5.393, 17.911], [2.566, 7.601, 22.088], [9.561, 3.719, 23.554], [9.591, 2.968, 19.894], [0.23, 5.14, 18.155], [4.341, 4.079, 19.557], [0.761, 9.214, 19.419], [9.567, 8.971, 23.564], [7.748, 9.275, 19.399], [2.543, 5.127, 19.593], [9.936, 9.208, 15.982], [7.815, 6.486, 21.795], [9.564, 2.35, 22.082], [4.212, 2.672, 18.123], [9.566, 7.602, 22.089], [2.566, 6.16, 23.608], [2.578, 10.364, 19.848], [7.628, 2.579, 17.836], [9.466, 10.294, 19.279], [2.507, 2.548, 19.992], [2.566, 3.72, 23.546], [0.81, 3.759, 21.597], [9.565, 0.914, 23.615], [2.564, 2.348, 22.077], [7.814, 3.759, 21.593], [1.377, 2.884, 17.687], [9.564, 6.16, 23.609], [0.816, 6.484, 21.794], [7.844, 7.888, 17.934], [0.815, 9.01, 21.607], [0.585, 4.195, 16.184], [0.814, 10.266, 23.189], [6.065, 7.602, 22.087], [6.063, 3.717, 23.548], [2.584, 1.229, 18.378], [6.081, 5.083, 19.735], [8.094, 5.466, 18.376], [4.316, 6.484, 21.79], [2.564, 8.972, 23.561], [9.838, 5.987, 13.966], [6.841, 3.428, 13.803], [4.24, 7.949, 17.937], [1.082, 10.589, 17.83], [5.395, 9.503, 15.902], [3.278, 8.726, 14.648], [2.403, 6.532, 14.55], [2.232, 5.718, 16.382], [7.456, 2.841, 15.609], [8.258, 0.99, 14.958], [1.456, 4.668, 11.391], [9.473, 0.752, 17.025], [2.405, 0.878, 10.787], [6.361, 4.755, 16.014], [6.069, 7.292, 16.194], [4.165, 3.774, 16.108], [2.094, 2.714, 15.087], [6.753, 6.375, 13.803], [6.417, 9.855, 13.994], [9.927, 4.985, 12.078]]}, "notes_on_the_results": {"known_limit": "Where our DFT code holds a lanthanide's 4f shell in the core, it uses pslibrary's PAW files with an added f projector. That projector was set by agreement with VASP, so a repeat in VASP isn't wholly independent. "}, "run_times": ["melt and quench of 2 cells with the learned potential PET-MAD, 64 runs (164 atoms): 2,202 to 6,378 s each on 4 vCPUs (AMD EPYC, Intel Xeon).", "r²SCAN relaxation in our DFT code, 128 runs (164 atoms): 132 to 704 s each on 16 vCPUs (AMD EPYC, Intel Xeon).", "HSE06 single point in our DFT code, 4 runs (164 atoms): 435 to 778 s each on 16 vCPUs (AMD EPYC)."]}